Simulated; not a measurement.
{"series": "Wet etching of SiF₃–OAl(OH)₂(H₂O), with 3 further water molecules", "what_changes": "the etchant", "about": "These values are gathered from the members' own records, and the series may have further members that aren't given here. A pair of members is compared in the methods that have both. The methods disagree on it if two put it in opposite orders, each by more than any stated margin, and it's otherwise too close to tell if one is within that margin. Signs are counted likewise. A percentage is null where the mean size is within the margin. Agreement between methods doesn't show that they're right.", "quantities": [{"quantity": "the free-energy barrier at 25 °C, in kJ/mol, as the largest rise from the separate reactants, their complex or an intermediate", "methods_and_checks": ["Each cluster is a free molecule, whose name gives the bond that breaks after a dash, or as atoms 1 and 2 of its SMILES, and one step's rate isn't a film's etch rate. The functionals' values are def2-TZVPD single points by PySCF 2.15.1, in SMD water unless another continuum is named, on B3LYP-D4's structures, which a learned potential proposed, and with B3LYP-D4's vibrations. Any CCSD(T) is Psi4 1.11's DLPNO, with MP2's correction to the basis limit and ωB97M-V's solvation. The separate reactants are the cluster alone, and the etchant with its waters, each at 1 mol/L but for water, which is pure. Every method's barrier is along the path whose top is the lowest found by ωB97M-V, though it may start from a minimum beside that path, and every method's highest free energy is on that same path, which needn't be the lowest by the other methods. These calculations missed their check against measurements. ωB97M-V's barriers are 13 kJ/mol (17%) off on average for molecules in water, and order 49 of 53 clearly different pairs rightly, but its differences are about as far off as the measured ones are large. Against films' etch rates it's 27 kJ/mol (30%) off for Si, Ge and their compounds, and 44 (54%) too low for metals' oxides. It orders only 24 of 35 clear pairs of films rightly, and wrongly makes nitride faster than silica in dilute HF, and Ge slower than Si in H₂O₂.", "A metal starts with at most four neighbours here, fewer than it has in many solids, and so may react far more easily than its film. Its levels include its uptake of water, which is taken to be fast, so they aren't like for like with a nonmetal's. It can take up only the case's own few waters, which it shares with any second metal, so it may still have too few.", {"for": ["OH⁻", "H₃O⁺ (hydrolysis)", "water, helped by H₃PO₄"], "about": "Water's own path also runs in such a bath, so a barrier above water's doesn't mean that this etchant slows the step."}, {"for": ["HF with H₃O⁺"], "about": "The etchant's parts start together, and the cost of bringing them together from a dilute bath is left out."}], "members": [{"member": "water", "note": "Associative.", "ωB97M-V": 41.6, "PBE0-D3(BJ)": 45.1, "r²SCAN-D4": 41.4, "LC-ωPBE-D3(BJ)": 45.7, "ωB97M-V in C-PCM": 38.8}, {"member": "OH⁻", "note": "Associative. Its record lists a doubt.", "ωB97M-V": 35.1, "PBE0-D3(BJ)": 32.1, "r²SCAN-D4": 32.8, "LC-ωPBE-D3(BJ)": 35.8, "ωB97M-V in C-PCM": 31.9}, {"member": "H₃O⁺ (hydrolysis)", "note": "Associative.", "ωB97M-V": 41.8, "PBE0-D3(BJ)": 42.3, "r²SCAN-D4": 36.5, "LC-ωPBE-D3(BJ)": 43.6, "ωB97M-V in C-PCM": 46.5}, {"member": "HF", "note": "Associative.", "ωB97M-V": 39.0, "PBE0-D3(BJ)": 50.2, "r²SCAN-D4": 38.5, "LC-ωPBE-D3(BJ)": 43.8, "ωB97M-V in C-PCM": 40.7}, {"member": "F⁻", "note": "Associative.", "ωB97M-V": 30.5, "PBE0-D3(BJ)": 32.4, "r²SCAN-D4": 30.4, "LC-ωPBE-D3(BJ)": 34.2, "ωB97M-V in C-PCM": 31.6}, {"member": "HF₂⁻", "note": "Associative. Its record lists a doubt.", "ωB97M-V": 44.9, "PBE0-D3(BJ)": 39.2, "r²SCAN-D4": 43.6, "LC-ωPBE-D3(BJ)": 46.8, "ωB97M-V in C-PCM": 45.7}, {"member": "HF with H₃O⁺", "note": "Associative. Its zero leaves out the coming together of HF and H₃O⁺ from a dilute bath, whose free energy is +21 kJ/mol by ωB97M-V at 1 mol/L, from three waters round each.", "ωB97M-V": 46.6, "PBE0-D3(BJ)": 47.3, "r²SCAN-D4": 50.2, "LC-ωPBE-D3(BJ)": 51.4, "ωB97M-V in C-PCM": 42.8}, {"member": "H₃PO₄", "note": "Associative.", "ωB97M-V": 42.5, "PBE0-D3(BJ)": 43.3, "r²SCAN-D4": 41.9, "LC-ωPBE-D3(BJ)": 43.7, "ωB97M-V in C-PCM": 47.3}, {"member": "water, helped by H₃PO₄", "note": "Associative.", "ωB97M-V": 45.3, "PBE0-D3(BJ)": 57.8, "r²SCAN-D4": 50.0, "LC-ωPBE-D3(BJ)": 47.1}]}, {"quantity": "the path's highest free energy above the separate reactants at 25 °C, in kJ/mol", "methods_and_checks": ["Each cluster is a free molecule, whose name gives the bond that breaks after a dash, or as atoms 1 and 2 of its SMILES, and one step's rate isn't a film's etch rate. The functionals' values are def2-TZVPD single points by PySCF 2.15.1, in SMD water unless another continuum is named, on B3LYP-D4's structures, which a learned potential proposed, and with B3LYP-D4's vibrations. Any CCSD(T) is Psi4 1.11's DLPNO, with MP2's correction to the basis limit and ωB97M-V's solvation. The separate reactants are the cluster alone, and the etchant with its waters, each at 1 mol/L but for water, which is pure. Every method's barrier is along the path whose top is the lowest found by ωB97M-V, though it may start from a minimum beside that path, and every method's highest free energy is on that same path, which needn't be the lowest by the other methods. These calculations missed their check against measurements. ωB97M-V's barriers are 13 kJ/mol (17%) off on average for molecules in water, and order 49 of 53 clearly different pairs rightly, but its differences are about as far off as the measured ones are large. Against films' etch rates it's 27 kJ/mol (30%) off for Si, Ge and their compounds, and 44 (54%) too low for metals' oxides. It orders only 24 of 35 clear pairs of films rightly, and wrongly makes nitride faster than silica in dilute HF, and Ge slower than Si in H₂O₂.", "A metal starts with at most four neighbours here, fewer than it has in many solids, and so may react far more easily than its film. Its levels include its uptake of water, which is taken to be fast, so they aren't like for like with a nonmetal's. It can take up only the case's own few waters, which it shares with any second metal, so it may still have too few.", {"for": ["OH⁻", "H₃O⁺ (hydrolysis)", "water, helped by H₃PO₄"], "about": "Water's own path also runs in such a bath, so a barrier above water's doesn't mean that this etchant slows the step."}, {"for": ["HF with H₃O⁺"], "about": "The etchant's parts start together, and the cost of bringing them together from a dilute bath is left out."}], "members": [{"member": "water", "ωB97M-V": 26.7, "PBE0-D3(BJ)": 20.4, "r²SCAN-D4": 14.3, "LC-ωPBE-D3(BJ)": 27.7, "ωB97M-V in C-PCM": 18.1}, {"member": "OH⁻", "ωB97M-V": -38.6, "PBE0-D3(BJ)": -39.7, "r²SCAN-D4": -44.3, "LC-ωPBE-D3(BJ)": -33.5, "ωB97M-V in C-PCM": -56.2}, {"member": "H₃O⁺ (hydrolysis)", "ωB97M-V": 14.0, "PBE0-D3(BJ)": 25.0, "r²SCAN-D4": 9.6, "LC-ωPBE-D3(BJ)": 21.2, "ωB97M-V in C-PCM": 10.7}, {"member": "HF", "ωB97M-V": 10.1, "PBE0-D3(BJ)": 25.9, "r²SCAN-D4": 7.2, "LC-ωPBE-D3(BJ)": 16.4, "ωB97M-V in C-PCM": 10.6}, {"member": "F⁻", "ωB97M-V": 0.4, "PBE0-D3(BJ)": 3.7, "r²SCAN-D4": -7.2, "LC-ωPBE-D3(BJ)": 9.0, "ωB97M-V in C-PCM": -14.5}, {"member": "HF₂⁻", "ωB97M-V": 6.9, "PBE0-D3(BJ)": 8.1, "r²SCAN-D4": -8.1, "LC-ωPBE-D3(BJ)": 13.7, "ωB97M-V in C-PCM": -9.1}, {"member": "HF with H₃O⁺", "ωB97M-V": -35.8, "PBE0-D3(BJ)": -10.8, "LC-ωPBE-D3(BJ)": -25.7, "ωB97M-V in C-PCM": -36.3}, {"member": "H₃PO₄", "ωB97M-V": 8.9, "PBE0-D3(BJ)": 21.4, "r²SCAN-D4": 3.3, "LC-ωPBE-D3(BJ)": 9.7, "ωB97M-V in C-PCM": 19.5}, {"member": "water, helped by H₃PO₄", "ωB97M-V": 10.2, "PBE0-D3(BJ)": 22.6, "r²SCAN-D4": 1.1, "LC-ωPBE-D3(BJ)": 8.0}]}, {"quantity": "the free energy of the whole reaction with the neutral reagent, between separate molecules with no explicit water at 25 °C, in kJ/mol", "methods_and_checks": ["Each cluster is a free molecule, whose name gives the bond that breaks after a dash, or as atoms 1 and 2 of its SMILES, and one step's rate isn't a film's etch rate. The functionals' values are def2-TZVPD single points by PySCF 2.15.1, in SMD water unless another continuum is named, on B3LYP-D4's structures, which a learned potential proposed, and with B3LYP-D4's vibrations. Any CCSD(T) is Psi4 1.11's DLPNO, with MP2's correction to the basis limit and ωB97M-V's solvation. The separate reactants are the cluster alone, and the etchant with its waters, each at 1 mol/L but for water, which is pure.", "Against eight measured equilibria, ωB97M-V's net reactions are 28 kJ/mol (109%) too favourable for the four in which HF replaces a borate's OH, and 6 (47%) off on average for the rest.", {"for": ["HF"], "about": "Against the NBS tables (Wagman et al., J. Phys. Chem. Ref. Data 11, Suppl. 2, 1982), ωB97M-V in SMD hydrates a lone HF 14 kJ/mol (43%) too weakly, and a water 4 kJ/mol (16%) too strongly, which by itself makes the side with HF too high."}], "members": [{"member": "water", "ωB97M-V": 27.1, "PBE0-D3(BJ)": 28.1, "r²SCAN-D4": 27.3, "LC-ωPBE-D3(BJ)": 29.3, "CCSD(T)": 28.9, "ωB97M-V in C-PCM": 28.3}, {"member": "HF", "ωB97M-V": 15.4, "PBE0-D3(BJ)": 17.3, "r²SCAN-D4": 12.5, "LC-ωPBE-D3(BJ)": 19.8, "CCSD(T)": 14.5, "ωB97M-V in C-PCM": 19.0}, {"member": "H₃PO₄", "ωB97M-V": 51.6, "PBE0-D3(BJ)": 52.1, "r²SCAN-D4": 52.1, "LC-ωPBE-D3(BJ)": 52.3, "CCSD(T)": 51.5, "ωB97M-V in C-PCM": 53.5}], "agreement": {"margin": 4.0, "all methods": {"on_each_member's_sign": {"agree": 3, "disagree": 0}, "on_each_pair's_order": {"agree": 3, "disagree": 0}}, "PBE0-D3(BJ) against ωB97M-V": {"on_each_member's_sign": {"agree": 3, "disagree": 0}, "on_each_pair's_order": {"agree": 3, "disagree": 0}, "mean_difference": 1.13, "mean_absolute_difference_as_percent_of_the_mean_size": 3.6, "mean_absolute_difference_in_changes_between_members_as_percent_of_their_mean_size": 3.9}, "r²SCAN-D4 against ωB97M-V": {"on_each_member's_sign": {"agree": 3, "disagree": 0}, "on_each_pair's_order": {"agree": 3, "disagree": 0}, "mean_difference": -0.733, "mean_absolute_difference_as_percent_of_the_mean_size": 3.8, "mean_absolute_difference_in_changes_between_members_as_percent_of_their_mean_size": 9.4}, "LC-ωPBE-D3(BJ) against ωB97M-V": {"on_each_member's_sign": {"agree": 3, "disagree": 0}, "on_each_pair's_order": {"agree": 3, "disagree": 0}, "mean_difference": 2.43, "mean_absolute_difference_as_percent_of_the_mean_size": 7.8, "mean_absolute_difference_in_changes_between_members_as_percent_of_their_mean_size": 10.2}, "CCSD(T) against ωB97M-V": {"on_each_member's_sign": {"agree": 3, "disagree": 0}, "on_each_pair's_order": {"agree": 3, "disagree": 0}, "mean_difference": 0.267, "mean_absolute_difference_as_percent_of_the_mean_size": 3.0, "mean_absolute_difference_in_changes_between_members_as_percent_of_their_mean_size": 7.5}, "ωB97M-V in C-PCM against ωB97M-V": {"on_each_member's_sign": {"agree": 3, "disagree": 0}, "on_each_pair's_order": {"agree": 3, "disagree": 0}, "mean_difference": 2.23, "mean_absolute_difference_as_percent_of_the_mean_size": 7.1, "mean_absolute_difference_in_changes_between_members_as_percent_of_their_mean_size": 6.6}}}]}